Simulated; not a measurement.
{"material": "amorphous SiO₂/largely crystalline HfO₂ with an oxide layer of 50% Al and 50% Ca, at 3.6×10¹⁴ cations/cm²", "family": "thinner and thicker dipole layers between amorphous silica and largely crystalline hafnia", "design": {"dopant": "Al", "codopant": "Ca", "share": 50, "cations": 4}, "added_cations_1e14_per_cm2": {"Al": 1.81, "Ca": 1.81}, "method": "Learned potentials made this structure. NEP89 quenched the two films, and PET-MAD relaxed them, and then, with every mass set to 25 u, melted the middle of the stack at 5000 K, held it at 3200 K for 4.5 ps, cooled it to 1400 K in 9 ps and then to 100 K, and relaxed it. r²SCAN at 500 eV (PAW, Γ point, dipole correction) then relaxed it for up to 12 steps, towards 0.12 eV/Å. Atoms tagged 0 stayed where the potentials put them, and those tagged 2 moved as one body. The undoped stacks' and crystalline oxides' values were calculated beforehand in the DFT code, with the same PAW files. A threshold shift is the vacuum step of a blank, which is the same stack with a layer of HfO₂, less this stack's. The blank's layer has as many cations as this one. What HSE06 adds to the blank is taken from a blank with eight. No cell was tested for whether bonds still join the silica to the hafnia.", "check_against_measurements": "At this dose the method failed its check. With La, Al and Y, mean shifts from the blank were 0.165 V off, where predicting no shift gives 0.166, though the three came out in the measured order. From the stack with no layer, which wasn't the check's zero, they were 0.05 V off. The measured values were interpolated or scaled from other doses, and the other elements and quantities are unchecked at this one. Measured with Al alone, in other stacks: +40 mV for each 10¹⁴/cm² (Suarez-Segovia et al., IEEE Electron Device Letters), and +0.12 V for 0.56 nm of its oxide (Zheng et al., IEEE Transactions on Electron Devices, 2022). No measured shift was compared for Ca.", "limits": "There is no silicon channel, gate metal or fixed charge, and the layer was put at the interface by hand. The potentials have no explicit long-range electrostatics. PET-MAD's energies favour large dipoles more than r²SCAN's do, so it probably exaggerates differences between layers. The slab's free faces can set its gap. The melt's height is fixed by an assumed volume for each oxide, which the added thickness mostly repeats.", "note": "This is one small glass. Its step scatters from glass to glass by 0.6 to 1.2 V, depending on the layer, so only the mean of many is a prediction. A state's shares are as the DFT code divides it among the atoms, and another division would give other shares.", "zero_of_the_shifts": "The blank only adds HfO₂ to HfO₂, which should shift nothing, yet its vacuum step lies 0.21 ± 0.05 V from that of the stack with no layer, for an unknown cause. So the zero of these shifts is unsure by about that much, and those from the blank were mostly more negative than the measured ones.", "threshold_shift_of_all_cells_V": {"mean": -0.305, "standard_error": 0.076, "cells": 128, "mean_from_the_stack_with_no_layer": -0.091}, "r2SCAN": {"vacuum_step_hafnia_less_silica_eV": -0.639, "slab_gap_eV": 4.347, "highest_filled_state_shares": {"O": 0.94, "Si": 0.0, "Hf": 0.05, "Al": 0.0, "Ca": 0.0}, "lowest_empty_state_shares": {"O": 0.39, "Si": 0.0, "Hf": 0.61, "Al": 0.0, "Ca": 0.0}, "threshold_shift_V": -1.028, "largest_force_left_eV_per_angstrom": 0.11, "dopants": {"Al": {"effective_coordination_number": 3.64, "oxygen_bond_angstrom": 1.745, "share_of_its_oxygens_on_Si": 0.71, "share_of_its_oxygens_on_Hf": 0.29}, "Ca": {"effective_coordination_number": 4.09, "oxygen_bond_angstrom": 2.303, "share_of_its_oxygens_on_Si": 0.0, "share_of_its_oxygens_on_Hf": 1.0}}, "Si_O_Si_bridges": 45, "oxygens_on_one_Si": 6, "O_O_bonds": 0}, "structure_from_the_learned_potentials": {"cell_angstrom": [10.5, 10.5, 28.0], "elements": "O O O Si O O Si O O Si Si Si O O Si Si O Si O Si O Si Si Si O O Si O Si O O O Si Si O O Si O O Si O O Si O O O O O O O O O O Si O Si Si O O Si O O O O O O O O Si O O O O O O O Hf Hf Hf Hf Hf Hf O Hf O Hf O O O O Hf O Hf O O O Hf O O Hf O O O O O O Hf Hf O O O O Hf Hf O O O O O O O O O O Hf O O O O O Hf Hf Hf Hf O Hf O Hf O O O O O Hf Al O O Ca O Al O Ca O", "tags": "100100001000001110111101111100100010100001000010111100110001100001110101211222212111111212221122221122111111212121212111212221212211222212121221111111111", "positions_angstrom": [[1.291, 10.105, 12.847], [1.394, 6.51, 7.69], [8.62, 4.161, 5.433], [0.495, 6.512, 11.29], [8.257, 10.079, 8.972], [5.277, 7.773, 5.905], [3.845, 8.242, 6.472], [9.301, 0.424, 6.871], [4.912, 8.274, 10.448], [4.896, 7.31, 9.183], [1.675, 0.043, 9.058], [8.517, 4.153, 8.561], [9.757, 8.275, 7.604], [2.667, 0.768, 8.021], [8.156, 10.244, 10.618], [7.063, 2.416, 11.32], [5.698, 2.19, 12.225], [6.628, 7.547, 6.758], [4.344, 5.912, 9.896], [2.641, 0.125, 12.089], [4.042, 2.16, 10.162], [8.322, 9.084, 15.095], [4.367, 3.67, 6.476], [5.403, 9.028, 11.797], [9.46, 9.586, 11.356], [10.019, 5.306, 11.769], [8.432, 5.044, 11.546], [1.976, 5.872, 11.113], [2.022, 5.938, 6.308], [6.277, 7.185, 8.325], [6.698, 9.815, 11.167], [3.202, 4.806, 6.341], [3.911, 0.792, 7.011], [8.727, 9.536, 7.522], [6.505, 2.688, 9.816], [3.847, 7.892, 8.076], [10.401, 9.239, 12.659], [3.892, 2.138, 6.053], [4.679, 3.568, 8.065], [0.535, 7.675, 8.411], [0.061, 2.708, 6.602], [7.889, 3.583, 12.132], [7.195, 4.681, 6.103], [7.486, 8.92, 6.691], [1.434, 8.998, 8.654], [0.747, 5.16, 5.591], [9.508, 9.512, 14.01], [3.81, 9.864, 6.23], [0.044, 7.096, 9.848], [8.183, 1.277, 11.184], [7.949, 7.542, 14.831], [2.984, 1.698, 12.47], [7.202, 4.192, 7.641], [10.064, 4.243, 6.252], [7.569, 6.152, 12.269], [3.561, 5.66, 11.306], [5.148, 2.332, 8.993], [7.341, 6.294, 6.042], [0.371, 0.977, 8.857], [4.157, 2.523, 11.727], [2.223, 0.066, 10.541], [2.702, 7.331, 5.718], [9.688, 4.899, 7.704], [8.979, 2.593, 8.677], [5.714, 4.137, 5.625], [4.044, 6.459, 12.61], [3.917, 4.131, 11.95], [8.236, 4.911, 9.943], [9.943, 1.676, 7.726], [5.939, 8.244, 13.058], [5.21, 1.019, 8.007], [4.069, 9.876, 12.265], [10.024, 0.822, 22.567], [2.828, 1.398, 15.162], [8.37, 1.434, 16.783], [1.275, 3.215, 20.551], [3.027, 4.632, 21.032], [1.275, 1.97, 22.139], [8.28, 7.214, 22.142], [1.354, 8.225, 18.355], [6.527, 4.634, 21.032], [8.264, 2.985, 18.38], [1.453, 4.269, 16.868], [8.498, 8.225, 18.49], [0.392, 7.702, 12.403], [1.759, 3.073, 15.189], [4.872, 6.809, 17.119], [8.286, 8.464, 20.56], [8.042, 4.123, 16.568], [1.276, 5.743, 20.752], [10.028, 9.879, 21.045], [1.278, 8.464, 20.559], [1.191, 3.048, 18.483], [1.336, 9.767, 16.963], [10.031, 8.511, 22.522], [3.026, 8.513, 22.515], [8.276, 1.968, 22.137], [3.024, 3.265, 22.507], [7.629, 6.736, 17.605], [6.394, 5.391, 16.844], [10.025, 3.264, 22.512], [4.775, 0.494, 20.748], [10.036, 9.684, 18.935], [6.597, 1.779, 18.644], [2.997, 1.879, 18.43], [2.982, 4.391, 18.926], [4.619, 8.371, 18.421], [3.046, 5.663, 17.291], [4.778, 5.747, 20.744], [0.988, 1.817, 16.794], [6.524, 3.264, 22.503], [4.681, 4.266, 16.939], [3.024, 9.881, 21.041], [6.424, 0.34, 17.045], [3.031, 6.07, 22.56], [6.532, 4.38, 18.788], [8.278, 0.491, 20.753], [9.976, 4.313, 18.827], [3.018, 4.712, 14.834], [9.979, 1.815, 18.794], [3.026, 0.824, 22.563], [1.524, 6.902, 16.798], [1.274, 0.492, 20.754], [4.773, 3.22, 20.549], [6.526, 9.882, 21.041], [10.134, 7.159, 18.623], [6.528, 6.07, 22.56], [4.966, 1.621, 16.786], [8.282, 3.215, 20.551], [8.279, 5.744, 20.748], [10.124, 0.423, 17.337], [4.816, 2.919, 18.412], [4.774, 1.97, 22.133], [4.779, 7.217, 22.139], [10.027, 6.069, 22.565], [10.028, 4.63, 21.037], [0.02, 3.154, 14.426], [1.278, 7.216, 22.143], [5.903, 5.644, 14.623], [6.529, 8.512, 22.512], [3.044, 9.622, 18.902], [4.777, 8.469, 20.556], [6.524, 0.824, 22.561], [3.037, 0.522, 16.893], [6.831, 6.902, 13.647], [3.029, 7.088, 18.792], [8.959, 9.193, 16.648], [8.482, 2.719, 14.755], [4.638, 9.652, 16.864], [4.295, 5.375, 13.933], [7.122, 10.169, 15.219], [10.012, 5.67, 16.962], [6.582, 9.4, 18.667]]}, "structure_after_r2SCAN": {"cell_angstrom": [10.5, 10.5, 28.0], "elements": "O O O Si O O Si O O Si Si Si O O Si Si O Si O Si O Si Si Si O O Si O Si O O O Si Si O O Si O O Si O O Si O O O O O O O O O O Si O Si Si O O Si O O O O O O O O Si O O O O O O O Hf Hf Hf Hf Hf Hf O Hf O Hf O O O O Hf O Hf O O O Hf O O Hf O O O O O O Hf Hf O O O O Hf Hf O O O O O O O O O O Hf O O O O O Hf Hf Hf Hf O Hf O Hf O O O O O Hf Al O O Ca O Al O Ca O", "tags": "100100001000001110111101111100100010100001000010111100110001100001110101211222212111111212221122221122111111212121212111212221212211222212121221111111111", "positions_angstrom": [[1.405, 10.086, 12.806], [1.394, 6.51, 7.69], [8.62, 4.161, 5.433], [0.505, 6.449, 11.245], [8.257, 10.079, 8.972], [5.277, 7.773, 5.905], [3.845, 8.242, 6.472], [9.301, 0.424, 6.871], [4.908, 8.316, 10.415], [4.896, 7.31, 9.183], [1.675, 0.043, 9.058], [8.517, 4.153, 8.561], [9.757, 8.275, 7.604], [2.667, 0.768, 8.021], [8.228, 10.209, 10.618], [7.09, 2.393, 11.296], [5.728, 2.152, 12.195], [6.628, 7.547, 6.758], [4.336, 5.924, 9.873], [2.717, 0.178, 12.066], [4.041, 2.182, 10.151], [8.433, 8.907, 14.819], [4.367, 3.67, 6.476], [5.436, 9.03, 11.777], [9.598, 9.588, 11.264], [9.966, 5.334, 11.8], [8.398, 5.048, 11.5], [1.936, 5.705, 11.018], [2.022, 5.938, 6.308], [6.277, 7.185, 8.325], [6.818, 9.706, 11.204], [3.202, 4.806, 6.341], [3.911, 0.792, 7.011], [8.727, 9.536, 7.522], [6.524, 2.657, 9.796], [3.847, 7.892, 8.076], [10.556, 9.203, 12.548], [3.892, 2.138, 6.053], [4.679, 3.568, 8.065], [0.535, 7.675, 8.411], [0.061, 2.708, 6.602], [7.912, 3.57, 12.084], [7.195, 4.681, 6.103], [7.486, 8.92, 6.691], [1.434, 8.998, 8.654], [0.747, 5.16, 5.591], [9.679, 9.459, 13.892], [3.81, 9.864, 6.23], [0.034, 7.05, 9.818], [8.206, 1.242, 11.203], [8.097, 7.392, 14.46], [2.97, 1.79, 12.424], [7.202, 4.192, 7.641], [10.064, 4.243, 6.252], [7.429, 6.164, 12.02], [3.527, 5.659, 11.258], [5.148, 2.332, 8.993], [7.341, 6.294, 6.042], [0.371, 0.977, 8.857], [4.211, 2.533, 11.706], [2.261, 0.092, 10.524], [2.702, 7.331, 5.718], [9.688, 4.899, 7.704], [8.979, 2.593, 8.677], [5.714, 4.137, 5.625], [3.916, 6.454, 12.58], [4.06, 4.158, 11.92], [8.247, 4.918, 9.908], [9.943, 1.676, 7.726], [5.828, 8.168, 13.033], [5.21, 1.019, 8.007], [4.184, 10.014, 12.187], [10.229, 0.45, 22.207], [3.025, 0.992, 14.851], [8.58, 1.111, 16.482], [1.48, 2.843, 20.191], [3.232, 4.26, 20.672], [1.48, 1.598, 21.779], [8.486, 6.842, 21.782], [1.55, 7.85, 17.985], [6.732, 4.261, 20.671], [8.481, 2.633, 18.034], [1.62, 3.905, 16.529], [8.689, 7.85, 18.153], [0.551, 7.673, 12.31], [1.956, 2.691, 14.848], [5.076, 6.413, 16.814], [8.491, 8.092, 20.199], [8.244, 3.77, 16.192], [1.482, 5.371, 20.392], [10.233, 9.506, 20.685], [1.483, 8.092, 20.198], [1.388, 2.676, 18.126], [1.519, 9.408, 16.609], [10.236, 8.139, 22.161], [3.231, 8.141, 22.155], [8.481, 1.595, 21.777], [3.23, 2.893, 22.147], [7.825, 6.398, 17.205], [6.586, 5.011, 16.522], [10.23, 2.891, 22.152], [4.981, 0.122, 20.388], [10.243, 9.297, 18.583], [6.8, 1.432, 18.324], [3.167, 1.501, 18.059], [3.195, 4.005, 18.559], [4.818, 7.981, 18.079], [3.232, 5.28, 16.912], [4.983, 5.375, 20.384], [1.126, 1.485, 16.414], [6.729, 2.892, 22.143], [4.891, 3.866, 16.576], [3.229, 9.509, 20.681], [6.626, -0.003, 16.778], [3.236, 5.698, 22.2], [6.74, 4.03, 18.43], [8.483, 0.119, 20.392], [10.161, 3.947, 18.461], [3.181, 4.415, 14.633], [10.195, 1.436, 18.48], [3.231, 0.452, 22.203], [1.731, 6.551, 16.416], [1.479, 0.12, 20.394], [4.979, 2.848, 20.188], [6.731, 9.51, 20.68], [10.327, 6.789, 18.219], [6.733, 5.698, 22.199], [5.152, 1.232, 16.483], [8.487, 2.843, 20.19], [8.484, 5.372, 20.388], [10.322, 0.072, 17.01], [4.988, 2.554, 18.068], [4.98, 1.598, 21.773], [4.984, 6.845, 21.778], [10.232, 5.696, 22.204], [10.233, 4.258, 20.676], [0.244, 2.788, 14.05], [1.483, 6.843, 21.783], [5.981, 5.451, 14.342], [6.734, 8.14, 22.152], [3.251, 9.25, 18.531], [4.982, 8.097, 20.196], [6.729, 0.452, 22.201], [3.268, 0.106, 16.567], [6.784, 6.82, 13.482], [3.211, 6.714, 18.429], [9.015, 8.932, 16.376], [8.716, 2.311, 14.452], [4.873, 9.258, 16.522], [4.364, 5.186, 13.693], [7.254, 9.999, 14.874], [10.217, 5.303, 16.576], [6.772, 9.034, 18.364]]}, "run_times": ["melt and quench of 2 cells with the learned potential PET-MAD, 64 runs (153 atoms): 3,004 to 7,152 s each on 4 vCPUs (AMD EPYC).", "r²SCAN relaxation, 128 runs (153 atoms): 80 to 699 s each on 16 vCPUs (AMD EPYC, Intel Xeon).", "HSE06 single point, 4 runs (153 atoms): 375 to 753 s each on 16 vCPUs (AMD EPYC, Intel Xeon)."]}